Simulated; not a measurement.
{"series": "A molecule breaks one of a surface atom's bonds (the etchant: HF; the proton's relay: H₂O; the surface: Ge(110), with one H on each top Ge atom; the site: 1; the bond: to *Ge (a back bond); the atom's bonds to the solid: 3)", "what_changes": "the atom's end groups", "about": "These values are gathered from the members' own records, and the series may have further members that aren't given here. A pair of members is compared in the methods that have both. The methods disagree on it if two put it in opposite orders, each by more than any stated margin, and it's otherwise too close to tell if one is within that margin. Signs are counted likewise. A percentage is null where the mean size is within the margin. Agreement between methods doesn't show that they're right.", "quantities": [{"quantity": "the barrier from the lowest earlier minimum on the surface to the saddle, in eV", "methods_and_checks": ["Plane-wave PAW DFT on slabs in VASP 6.6.1, with no zero-point terms. A learned potential proposed the structures, r²SCAN+rVV10 converged them, and any other method is a single point on those. Where 17 saddles from the same search were set against experiments, mostly for small molecules on silicon and metals, r²SCAN+rVV10's energy from the gas was off by 0.38 eV on average (70% of their mean size), and too low in 16. Against seven measured activation energies of eliminations from silanes, halodisilanes and germanes in the gas, r²SCAN+rVV10 with zero-point terms was off by 0.18 eV on average (8%), and missed our mark on the changes between like reactions (0.28 eV off, or about 100% of their mean size). On those molecules ωB97M-V (7%) and CCSD(T) (5%) met our marks. The highest step of one atom's removal didn't predict the measured activation energies of eight whole etches of Si and SiO₂, and missed our mark. Three of those, all by halogens or their atoms, had a stage for which no path to a stable product was found, and the other five were off by 0.8 eV on average (about 80%). These checks, and any counts of repeated searches, are from calculations in our DFT code, another code. The quickest 26 of 28 steps that were searched afresh in both codes had the same sort of outcome, though in one a search found only a part of the path. Their r²SCAN+rVV10 barriers and other energies differed by a mean 0.018 eV (under 2%), and by at most 0.05 eV but for two reaction energies (0.13 and 0.28 eV), whose searches probably found different products. The other 2 weren't compared. RPBE has no dispersion term, so can put a state that dispersion binds, as it does a large adsorbed molecule, far too high. The methods' agreement is therefore also counted without it. A value “on a cluster” is a hybrid's on the slab, corrected to the named method on a cluster that is cut from it, and so isn't independent of that hybrid's."], "agreement": {"margin": 0.03, "all methods but RPBE and ωB97M-V on a cluster": {"on_each_pair's_order": {"agree": 1, "disagree": 0}}, "all methods": {"on_each_pair's_order": {"agree": 1, "disagree": 0}}, "HSE06-D3(BJ) against r²SCAN+rVV10": {"on_each_pair's_order": {"agree": 1, "disagree": 0}, "mean_difference": 0.13, "mean_absolute_difference_as_percent_of_the_mean_size": 7.3}, "rev-vdW-DF2 against r²SCAN+rVV10": {"on_each_pair's_order": {"agree": 1, "disagree": 0}, "mean_difference": -0.165, "mean_absolute_difference_as_percent_of_the_mean_size": 9.3}, "RPBE against r²SCAN+rVV10": {"on_each_pair's_order": {"agree": 1, "disagree": 0}, "mean_difference": 0.21, "mean_absolute_difference_as_percent_of_the_mean_size": 11.9}, "ωB97M-V on a cluster against r²SCAN+rVV10": {"on_each_pair's_order": {"agree": 1, "disagree": 0}, "mean_difference": 0.135, "mean_absolute_difference_as_percent_of_the_mean_size": 7.6}}}, {"quantity": "the largest rise on the whole way from the reactants to the products, any desorption included, in eV", "methods_and_checks": ["Plane-wave PAW DFT on slabs in VASP 6.6.1, with no zero-point terms. A learned potential proposed the structures, r²SCAN+rVV10 converged them, and any other method is a single point on those. Where 17 saddles from the same search were set against experiments, mostly for small molecules on silicon and metals, r²SCAN+rVV10's energy from the gas was off by 0.38 eV on average (70% of their mean size), and too low in 16. Against seven measured activation energies of eliminations from silanes, halodisilanes and germanes in the gas, r²SCAN+rVV10 with zero-point terms was off by 0.18 eV on average (8%), and missed our mark on the changes between like reactions (0.28 eV off, or about 100% of their mean size). On those molecules ωB97M-V (7%) and CCSD(T) (5%) met our marks. The highest step of one atom's removal didn't predict the measured activation energies of eight whole etches of Si and SiO₂, and missed our mark. Three of those, all by halogens or their atoms, had a stage for which no path to a stable product was found, and the other five were off by 0.8 eV on average (about 80%). These checks, and any counts of repeated searches, are from calculations in our DFT code, another code. The quickest 26 of 28 steps that were searched afresh in both codes had the same sort of outcome, though in one a search found only a part of the path. Their r²SCAN+rVV10 barriers and other energies differed by a mean 0.018 eV (under 2%), and by at most 0.05 eV but for two reaction energies (0.13 and 0.28 eV), whose searches probably found different products. The other 2 weren't compared. RPBE has no dispersion term, so can put a state that dispersion binds, as it does a large adsorbed molecule, far too high. The methods' agreement is therefore also counted without it. A value “on a cluster” is a hybrid's on the slab, corrected to the named method on a cluster that is cut from it, and so isn't independent of that hybrid's."], "agreement": {"margin": 0.03, "all methods but RPBE and ωB97M-V on a cluster": {"on_each_pair's_order": {"agree": 1, "disagree": 0}}, "all methods": {"on_each_pair's_order": {"agree": 1, "disagree": 0}}, "HSE06-D3(BJ) against r²SCAN+rVV10": {"on_each_pair's_order": {"agree": 1, "disagree": 0}, "mean_difference": 0.13, "mean_absolute_difference_as_percent_of_the_mean_size": 7.3}, "rev-vdW-DF2 against r²SCAN+rVV10": {"on_each_pair's_order": {"agree": 1, "disagree": 0}, "mean_difference": -0.165, "mean_absolute_difference_as_percent_of_the_mean_size": 9.3}, "RPBE against r²SCAN+rVV10": {"on_each_pair's_order": {"agree": 1, "disagree": 0}, "mean_difference": 0.21, "mean_absolute_difference_as_percent_of_the_mean_size": 11.9}, "ωB97M-V on a cluster against r²SCAN+rVV10": {"on_each_pair's_order": {"agree": 1, "disagree": 0}, "mean_difference": 0.135, "mean_absolute_difference_as_percent_of_the_mean_size": 7.6}}}, {"quantity": "the saddle's energy from the gas, in eV", "methods_and_checks": ["Plane-wave PAW DFT on slabs in VASP 6.6.1, with no zero-point terms. A learned potential proposed the structures, r²SCAN+rVV10 converged them, and any other method is a single point on those. Where 17 saddles from the same search were set against experiments, mostly for small molecules on silicon and metals, r²SCAN+rVV10's energy from the gas was off by 0.38 eV on average (70% of their mean size), and too low in 16. Against seven measured activation energies of eliminations from silanes, halodisilanes and germanes in the gas, r²SCAN+rVV10 with zero-point terms was off by 0.18 eV on average (8%), and missed our mark on the changes between like reactions (0.28 eV off, or about 100% of their mean size). On those molecules ωB97M-V (7%) and CCSD(T) (5%) met our marks. The highest step of one atom's removal didn't predict the measured activation energies of eight whole etches of Si and SiO₂, and missed our mark. Three of those, all by halogens or their atoms, had a stage for which no path to a stable product was found, and the other five were off by 0.8 eV on average (about 80%). These checks, and any counts of repeated searches, are from calculations in our DFT code, another code. The quickest 26 of 28 steps that were searched afresh in both codes had the same sort of outcome, though in one a search found only a part of the path. Their r²SCAN+rVV10 barriers and other energies differed by a mean 0.018 eV (under 2%), and by at most 0.05 eV but for two reaction energies (0.13 and 0.28 eV), whose searches probably found different products. The other 2 weren't compared. RPBE has no dispersion term, so can put a state that dispersion binds, as it does a large adsorbed molecule, far too high. The methods' agreement is therefore also counted without it. A value “on a cluster” is a hybrid's on the slab, corrected to the named method on a cluster that is cut from it, and so isn't independent of that hybrid's."], "agreement": {"margin": 0.03, "all methods but RPBE and ωB97M-V on a cluster": {"on_each_pair's_order": {"agree": 0, "disagree": 0, "too_close_to_tell": 1}}, "all methods": {"on_each_pair's_order": {"agree": 0, "disagree": 1}}, "HSE06-D3(BJ) against r²SCAN+rVV10": {"on_each_pair's_order": {"agree": 1, "disagree": 0}, "mean_difference": 0.19, "mean_absolute_difference_as_percent_of_the_mean_size": 20.2}, "rev-vdW-DF2 against r²SCAN+rVV10": {"on_each_pair's_order": {"agree": 0, "disagree": 0, "too_close_to_tell": 1}, "mean_difference": -0.11, "mean_absolute_difference_as_percent_of_the_mean_size": 11.7}, "RPBE against r²SCAN+rVV10": {"on_each_pair's_order": {"agree": 0, "disagree": 1}, "mean_difference": 0.675, "mean_absolute_difference_as_percent_of_the_mean_size": 71.8}, "ωB97M-V on a cluster against r²SCAN+rVV10": {"on_each_pair's_order": {"agree": 1, "disagree": 0}, "mean_difference": 0.235, "mean_absolute_difference_as_percent_of_the_mean_size": 25.0}}}, {"quantity": "the adsorption energy, in eV", "methods_and_checks": ["Plane-wave PAW DFT on slabs in VASP 6.6.1, with no zero-point terms. A learned potential proposed the structures, r²SCAN+rVV10 converged them, and any other method is a single point on those. Where 17 saddles from the same search were set against experiments, mostly for small molecules on silicon and metals, r²SCAN+rVV10's energy from the gas was off by 0.38 eV on average (70% of their mean size), and too low in 16. Against seven measured activation energies of eliminations from silanes, halodisilanes and germanes in the gas, r²SCAN+rVV10 with zero-point terms was off by 0.18 eV on average (8%), and missed our mark on the changes between like reactions (0.28 eV off, or about 100% of their mean size). On those molecules ωB97M-V (7%) and CCSD(T) (5%) met our marks. The highest step of one atom's removal didn't predict the measured activation energies of eight whole etches of Si and SiO₂, and missed our mark. Three of those, all by halogens or their atoms, had a stage for which no path to a stable product was found, and the other five were off by 0.8 eV on average (about 80%). These checks, and any counts of repeated searches, are from calculations in our DFT code, another code. The quickest 26 of 28 steps that were searched afresh in both codes had the same sort of outcome, though in one a search found only a part of the path. Their r²SCAN+rVV10 barriers and other energies differed by a mean 0.018 eV (under 2%), and by at most 0.05 eV but for two reaction energies (0.13 and 0.28 eV), whose searches probably found different products. The other 2 weren't compared. RPBE has no dispersion term, so can put a state that dispersion binds, as it does a large adsorbed molecule, far too high. The methods' agreement is therefore also counted without it. A value “on a cluster” is a hybrid's on the slab, corrected to the named method on a cluster that is cut from it, and so isn't independent of that hybrid's."], "agreement": {"margin": 0.03, "all methods but RPBE and ωB97M-V on a cluster": {"on_each_pair's_order": {"agree": 1, "disagree": 0}}, "all methods": {"on_each_pair's_order": {"agree": 1, "disagree": 0}}, "HSE06-D3(BJ) against r²SCAN+rVV10": {"on_each_pair's_order": {"agree": 1, "disagree": 0}, "mean_difference": 0.06, "mean_absolute_difference_as_percent_of_the_mean_size": 7.2}, "rev-vdW-DF2 against r²SCAN+rVV10": {"on_each_pair's_order": {"agree": 1, "disagree": 0}, "mean_difference": 0.055, "mean_absolute_difference_as_percent_of_the_mean_size": 6.6}, "RPBE against r²SCAN+rVV10": {"on_each_pair's_order": {"agree": 1, "disagree": 0}, "mean_difference": 0.46, "mean_absolute_difference_as_percent_of_the_mean_size": 55.4}, "ωB97M-V on a cluster against r²SCAN+rVV10": {"on_each_pair's_order": {"agree": 1, "disagree": 0}, "mean_difference": 0.1, "mean_absolute_difference_as_percent_of_the_mean_size": 12.0}}}, {"quantity": "the reaction energy, in eV"}]}